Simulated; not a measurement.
{"step": "Ru(chd)(CO)3* → Ru(cyclo[CH2CHCHCHCHCH])(CO)3* + H*", "covered_by": "CH3CH(CH2)CH3*, 3 in the cell, or 1.9 a nm²", "abbreviations": {"CH3CH(CH2)CH3": "isobutyl, C4H9", "chd": "1,3-cyclohexadiene, C6H8"}, "face": "RuAl(100)", "about": "Part of a network of reactions for the thermal atomic layer deposition of RuAl on itself. The slab was cut from the crystal at rev-vdW-DF2's lattice (a = 2.993 Å), and is 8.8 Å thick, with its lowest 57% of atoms held and Al outermost. In rev-vdW-DF2 it had the lowest surface energy of 8 endings of 5 low-index faces that aren't polar, each in its smallest cell, at chemical potentials midway between those of the film's equilibria with its two neighbouring solids. In rev-vdW-DF2's tests of this slab with Cl, CO and an adatom, a finer k-mesh than the energies' moved an energy of adsorption by up to 0.02 eV (0.9%), a wider cell (where the site was the same) by 0.02 eV (0.9%), and more held layers by 0.02 eV (1.2%), where the percentages are of those energies' mean size.", "method": "Plane-wave PAW DFT in our DFT code. rev-vdW-DF2 made the structures and vibrations, from starts that learned potentials proposed, and r²SCAN+rVV10, optB88-vdW and RPBE are single points on those structures. optB88-vdW is close kin to rev-vdW-DF2, so their agreement shows little. RPBE has no dispersion, so it binds large fragments too weakly, to the slab and to each other. A star marks what is adsorbed. Energies are electronic, with no zero-point energy unless they say so. PET-MAD ran with D3 dispersion. The slab is Al72Ru54, with its lowest 72 atoms held, in a cell of 1.61 nm² by 27.5 Å, with a dipole correction. Its k-mesh is 2×2 shifted for structures and 3×3 for energies, which are extrapolated from a Gaussian smearing of 0.2 eV. Each energy had a search for lower electronic states. rev-vdW-DF2's also tested for a magnet, and the other methods have spin only where it found one. In a bond or a structure the slab's atoms are marked (s) and the layer's (l), and z is from the slab's highest atom under the layer alone. Atoms count as bonded within 1.22 times the sum of their covalent radii plus 0.1 Å, and hollows of different stacking aren't told apart. Wavenumbers are with the slab held still, so by the reduced mass the stretch of a bond to one of its atoms is too low, by up to about half where that atom is much the lighter. The layer is held still too, so the stretch of a heavy atom's bond to one of its light atoms can be several times too low. The layer's copies are spectators, and whatever the equation names is added to them. Every structure has that same count, which stay whole on the slab but are arranged anew, and its energy is taken against the layer alone, as its own search arranged it, which needn't be the lowest way. What is added can squeeze the spectators into the rest of a small cell, which can cost more than on a wide face at this coverage. Only a metal atom that is added, bare or in a complex, may bond to spectators, and not if one of its ligands is their like. Any other bond to one counts as another species, and so as another step. Whether such a layer would form, or last at a process's temperature, isn't tested here. Each reactant and product is at its lowest found, in a cell of its own with the whole layer. But Ru(chd)(CO)3* was sought by landing the free molecule, so a lower form may lie behind a barrier. A path may pass through such a form, and the values still count from the given one.", "the_layer_alone_in_rev-vdW-DF2": {"copies_by_their_bonds": {"C to 1 Al": 3}}, "search": "The learned potential PET-MAD began 18 scans and 40 guesses with the bonds half made, tried tops in 112 further arrangements of the spectators, and refined the lowest. Another search began from a low pose of Ru(chd)(CO)3* that DFT had relaxed. DFT tried only the lowest few paths, and a lower one may exist. Moves between sites, of the spectators too, are taken to be faster than the step.", "known_errors": ["Against 15 barriers of small molecules on Ru, Rh, Ir and NiAl, derived from measurements (three are those of functionals that match molecular beams, one of them RPBE), the mean absolute error was 0.41 eV (46% of the mean size) in rev-vdW-DF2, 0.50 (55%) in r²SCAN+rVV10, 0.35 (39%) in optB88-vdW and 0.16 (18%) in RPBE. On average rev-vdW-DF2 put the 7 from the gas 0.56 eV (77%) too low, the 5 splittings on the surface 0.29 eV (31%) too low and the 3 recombinations 0.28 eV (22%) too high. In rev-vdW-DF2, 29 differences between them of over 0.2 eV (0.87 on average) were 58% off, and 86% had the right sign. So rev-vdW-DF2 missed our pass mark (0.2 eV and 25%, with differences under 50% off and 85% right in sign). RPBE met it. Trends between faces are barely tested. No measured case had a halogen, a precursor or a large ligand, or was on Mo or a silicide.", "In all 26 whole reactions that were checked against tabulated enthalpies (of metal halides, carbonyls and RuO₄), all four methods put the way from the gaseous precursor to the film too far uphill, by a mean 1.6 to 1.9 eV a molecule (47% to 57% of the mean size). Their spread doesn't show this error, and how it's shared among the steps is unknown.", "That check is of clean faces. Among spectators only two values were checked, water's binding among O on Ru and CO's barrier to burning among O on Rh (with 0.44 of a layer, against the measured 0.5), and the mean absolute error was 0.18 eV (20% of the mean size) in rev-vdW-DF2, 0.33 (37%) in r²SCAN+rVV10, 0.18 (21%) in optB88-vdW and 0.27 (30%) in RPBE. These are too few for a pass.", "A lower arrangement may exist. A fragment that is no step's reactant has seldom had such a start.", "Of 161 random states and tops on covered faces, a search twice as long from another seed found one lower by over 0.1 eV for 29 (18%), by 1.12 eV at most, and only a higher one for 25. It found one for 1 of the 2 that had none.", "In 14 random cases with no spin in the narrower cells, VASP's r²SCAN+rVV10 gave the saddles' heights over their two ends within 0.008 eV of this program's on average (1.0% of their mean size), and 0.04 eV at worst."], "outcome": "The top is a saddle that was converged on DFT's forces, with a negative curvature along its mode. DFT relaxations from its two sides gave the structures before and after it. Those could stop at 0.05 eV/Å, so either may be a shelf and no true minimum.", "top_above_the_reactants_eV": {"covered": {"rev-vdW-DF2": 1.24, "r²SCAN+rVV10": 1.35, "optB88-vdW": 1.22, "RPBE": 1.27, "range": "0.13 eV, 10% of their mean size (0.13 eV without RPBE)"}, "clean": {"rev-vdW-DF2": 0.97, "r²SCAN+rVV10": 1.05, "optB88-vdW": 0.98, "RPBE": 0.93}}, "top_above_the_free_molecule_eV": {"covered": {"rev-vdW-DF2": -0.52, "r²SCAN+rVV10": -0.41, "optB88-vdW": -0.81, "RPBE": 1.45, "range": "2.26 eV, 283% of their mean size (0.40 eV without RPBE)", "signs": "differ, but only by RPBE's"}, "clean": {"rev-vdW-DF2": -0.54, "r²SCAN+rVV10": -0.46, "optB88-vdW": -0.7, "RPBE": 0.99}}, "rise_of_the_top_from_the_clean_face_eV": {"rev-vdW-DF2": 0.02, "r²SCAN+rVV10": 0.05, "optB88-vdW": -0.11, "RPBE": 0.47, "range": "0.58 eV, 357% of their mean size (0.16 eV without RPBE)", "signs": "differ"}, "rates": {"about": "By transition-state theory, at kT/h over the highest in free energy of the top and the two sides, with no tunnelling, diffusion or count of equivalent paths. Where two fragments meet, a constant is per site, and is to be multiplied by both coverages. The adsorbate's atoms vibrate harmonically on a rigid slab, with imaginary modes and those under 50 cm⁻¹ raised to that, which understates the entropy of what is loosely bound. They leave out the layer's own vibrations and the entropy of its arrangements. The products apart have no energy here, so no rise to them is counted.", "°C": [200, 300, 400], "forward": {"rev-vdW-DF2_zero_point_change_to_the_top_eV": -0.16, "rev-vdW-DF2_prefactor_over_the_top_at_300_°C_per_s": "1.4e+13", "log10_rate_constant_per_s": {"rev-vdW-DF2": [1.6, 3.7, 5.1], "r²SCAN+rVV10": [0.4, 2.7, 4.3], "optB88-vdW": [1.8, 3.8, 5.3], "RPBE": [1.2, 3.4, 4.9], "range": [1.4, 1.1, 1.0], "range_without_RPBE": [1.4, 1.1, 1.0]}}, "from_the_gas": {"about": "Of an ideal gas that is trapped at every collision, and then either leaves or takes this step, on 15 sites a nm². It assumes a free way to where the path begins, which may be a ready hole in the layer, so the real chance may be orders of magnitude lower.", "collisions_per_site_and_s_at_10_Pa": [5000.0, 4500.0, 4200.0], "log10_chance_per_collision_if_the_way_in_is_free": {"rev-vdW-DF2": [-0.1, -0.7, -1.3], "r²SCAN+rVV10": [-0.7, -1.5, -2.1], "optB88-vdW": [0.0, 0.0, 0.0], "RPBE": [-20.4, -17.9, -16.0], "range": [20.4, 17.9, 16.0], "range_without_RPBE": [0.7, 1.5, 2.1]}}}, "in_rev-vdW-DF2": {"apart": {"Ru(chd)(CO)3*": "Ru to 1 Al; C to 1 Al; O to 1 Al (×2)"}, "along_the_path": {"before": {"eV_against_the_top_on_the_structures_mesh": -1.24, "parting_C8–H10_Å": 1.11, "bonded": "Ru to 1 Al; C to 1 Al; O to 1 Al (×2)"}, "top": {"eV_against_the_top_on_the_structures_mesh": 0.0, "parting_C8–H10_Å": 1.89, "bonded": "Ru to 1 Al; C to 1 Al; H to 1 Al; O to 1 Al (×2)"}, "after": {"eV_against_the_top_on_the_structures_mesh": -0.35, "parting_C8–H10_Å": 3.71, "bonded": "Ru to 1 Al; H to 1 Al; O to 1 Al (×2)"}}, "at_the_top": {"bonds_to_the_slab_Å": {"Ru1–Al(s)": [2.92], "C6–Al(s)": [2.52], "H10–Al(s)": [1.67], "O19–Al(s)": [2.03], "O21–Al(s)": [2.05]}, "own_bonds_Å": {"Ru1–C2": 2.19, "Ru1–C4": 2.32, "C2–C4": 1.44, "C4–C6": 1.47, "C6–C8": 1.38, "C8–C11": 1.51, "Ru1–C14": 2.4, "C2–C14": 1.4, "C11–C14": 1.52, "Ru1–C16": 1.91, "C16–O17": 1.16, "Ru1–C18": 1.88, "C18–O19": 1.2, "Ru1–C20": 1.86, "C20–O21": 1.2}, "bader_charge_e": -1.79, "bader_charges_e": {"Ru1": 0.55, "C2": -0.09, "C4": -0.11, "C6": -0.23, "C8": -0.0, "C11": 0.05, "C14": -0.08, "C16": 0.9, "O17": -1.13, "C18": 0.66, "O19": -1.31, "C20": 0.65, "O21": -1.3}, "work_function_eV": {"the_layer_alone": 3.76, "with_it": 3.6}, "wavenumbers_cm-1": "370i 37 45 60 62 86 95 126 134 146 162 187 211 217 227 276 352 361 381 420 450 451 477 499 519 525 549 554 572 604 617 737 773 823 869 889 901 915 944 959 987 1095 1122 1128 1158 1287 1296 1354 1385 1386 1425 1457 1547 1663 1718 1965 2854 2966 2969 3048 3076 3091 3095", "to_the_nearest_spectators_Å": ["H7–H(l) 2.37", "H10–H(l) 2.45", "O21–H(l) 2.67"], "structure_Å": "Ru1 0.00 0.00 2.81; C2 -1.53 0.78 4.18; H3 -1.83 -0.03 4.84; C4 -2.11 0.96 2.87; H5 -2.92 0.28 2.59; C6 -2.17 2.31 2.29; H7 -3.13 2.59 1.83; C8 -1.35 3.31 2.77; H9 -1.62 4.35 2.59; H10 -0.01 3.75 1.52; C11 -0.43 3.05 3.94; H12 -0.78 3.72 4.76; H13 0.60 3.39 3.73; C14 -0.47 1.65 4.50; H15 0.08 1.49 5.43; C16 1.41 -1.01 3.60; O17 2.25 -1.70 4.02; C18 1.21 1.26 2.10; O19 2.19 1.86 1.75; C20 -0.99 -1.47 2.23; O21 -1.72 -2.31 1.80; Al(s) 0.13 -0.15 -0.10; Al(s) -1.99 1.97 -0.20; Al(s) 0.14 4.03 -0.13; Al(s) 2.29 1.99 -0.27; Al(s) -1.99 -2.30 -0.24; H(l) -5.32 1.98 2.47; H(l) 1.38 5.57 2.37; H(l) -3.24 -4.41 2.46"}}, "notes": ["The two faces' tops are bound in unlike ways, so their difference includes a change of path.", "In RPBE the reactant lies above the free molecule at this structure, so barriers and rates from that state mean little there."], "doubts": ["The barrier to getting through the layer from the gas has no estimate here, and may be what limits this step."], "run_times": ["a search for a fragment's layers with the learned potential PET-MAD (269 atoms): 10,760 s on 16 vCPUs (AMD EPYC).", "anneals by molecular dynamics, and relaxations with a learned potential, and not DFT (165 atoms): 103 s on one shared H100.", "relaxations with a learned potential, and not DFT (165 atoms): 2 s on one shared H100.", "rev-vdW-DF2 relaxation of a slab in our DFT code, 4 runs (165 atoms): 365 to 1,271 s each on 16 vCPUs (AMD EPYC, Intel Xeon).", "rev-vdW-DF2 single point on a slab in our DFT code, with a search for lower electronic states, 3 runs (165 to 186 atoms): 56 to 584 s each on 16 vCPUs (AMD EPYC, AMD EPYC 9755, Intel Xeon).", "a search for a fragment's poses with the learned potential PET-MAD (147 atoms): 1,534 s on 16 vCPUs (AMD EPYC).", "a search for a step's saddles with the learned potential PET-MAD, 3 runs (147 to 186 atoms): 2,233 to 4,844 s each on 16 vCPUs (AMD EPYC, Intel Xeon).", "a search for a fragment's poses among spectators with the learned potential PET-MAD (186 atoms): 855 s on 16 vCPUs (AMD EPYC).", "rev-vdW-DF2 search for a saddle and its ends in our DFT code, with the learned potential PET-MAD choosing the steps, 2 runs (186 atoms): 2,245 to 5,459 s each on 16 vCPUs (AMD EPYC, Intel Xeon).", "r²SCAN+rVV10 single point on a slab in our DFT code, with a search for lower electronic states, 2 runs (165 to 186 atoms): 255 to 551 s each on 16 vCPUs (AMD EPYC, AMD EPYC 9755).", "optB88-vdW single point on a slab in our DFT code, with a search for lower electronic states, 2 runs (165 to 186 atoms): 126 to 182 s each on 16 vCPUs (AMD EPYC, AMD EPYC 9755).", "RPBE single point on a slab in our DFT code, with a search for lower electronic states, 2 runs (165 to 186 atoms): 69 to 139 s each on 16 vCPUs (AMD EPYC, AMD EPYC 9755).", "rev-vdW-DF2 force constants of an adsorbate by finite differences in our DFT code, 4 runs (186 atoms): 1,654 to 2,142 s each on 16 vCPUs (AMD EPYC 9755)."]}